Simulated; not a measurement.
{"formula": "HgGaPaO5", "space_group": "C2/c", "property": "Bader charges", "method": {"name": "r²SCAN, with Bader's analysis of the density", "program": "our DFT code", "known_error": "In our tests on over 100 crystals, our DFT code's and VASP's mean charges of an element differed by 0.01 e in the median, and by about 0.3 e at most, in perchlorates, where our DFT code's match a calculation with all the electrons."}, "notes": ["Sites are numbered by element in the order of the structure's list, and are given only where an element's atoms differ by 0.05 e or more.", "A Bader charge is not an oxidation state: in a salt it's usually smaller, and in an alloy it also counts how the atoms share the space.", "Our own script averages the atoms' charges, and gives any maximum of the density on a bond between two like atoms of a non-metal or metalloid to those atoms.", "The values leave out spin–orbit coupling.", "The remaining notes are on the crystal's structure and ground state.", "Few compounds of Pa have been made, so a missing competing phase is likelier than usual.", "Where empty 5f levels set the gap, that in r²SCAN can be far narrower than a hybrid functional's, and we haven't tested it against measurement.", "With spin–orbit coupling a gap in r²SCAN is usually too narrow, so it needn't be nearer the real one than the gap without."], "values": {"mean_charges_e": {"Hg": 1.07, "Ga": 1.96, "Pa": 3.04, "O": -1.21}, "charges_of_unlike_sites_e": {"O1": -1.15, "O2": -1.21, "O3": -1.25}, "mean_basin_volumes_Å3": {"Hg": 23.8, "Ga": 9.5, "Pa": 16.0, "O": 17.1}}, "structure": {"cell": {"a": 8.191, "b": 8.97, "c": 8.301, "beta": 117.87}, "sites": [["Hg", "4e", 0, 0.0688, 0.25], ["Ga", "4e", 0, 0.4099, 0.25], ["Pa", "4c", 0.25, 0.25, 0], ["O", "4e", 0, 0.8373, 0.25], ["O", "8f", 0.0844, 0.2679, 0.1446], ["O", "8f", 0.183, 0.4703, 0.9125]], "relaxed_in": "r²SCAN", "starting_structure": "a calculated one from the Alexandria database"}, "ground_state": {"method": "r²SCAN", "program": "our DFT code", "energy_above_hull_meV_per_atom": 92, "magnetic_order": "none"}, "run_times": {"this_property": ["Our DFT code, r²SCAN single point with Bader charges (16 atoms, 144 k-points): 21 s on 16 vCPUs (Intel Xeon)."]}}